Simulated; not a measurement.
{"formula": "Y3IrO6", "space_group": "R-3", "property": "point defect", "of": {"defect": "Ir vacancy", "site": ["Ir", "3a", 0, 0, 0]}, "method": {"name": "HSE06 supercell at one k-point, with the atoms held where r²SCAN left them after a search in PBEsol, and corrected for its size", "program": "VASP 6.6.1, with our DFT code for the band gap and the permittivities, and pydefect 0.10.1 for the correction", "known_error": "This sort of defect wasn't checked systematically, but donors' levels deeper than 0.1 eV were 0.3 eV from measured ones on average, and anion vacancies' 0.5 eV; it binds localised holes less deeply than our study in r²SCAN, by up to 2 eV in the widest gaps."}, "notes": ["In such a compound of Ir, HSE06's gap may be too wide as well as too narrow, and the levels' depths err with it.", "The remaining notes are on the crystal's structure and ground state.", "In our tests on compounds of Rh, Ir, Pd, Pt or Au with oxygen or a halogen, the gap in r²SCAN was typically 30 to 50% narrower than HSE06's, which may itself be too wide.", "With spin–orbit coupling a gap in r²SCAN is usually too narrow, so it needn't be nearer the real one than the gap without."], "caution": "Some of these results are doubtful; see the notes after them.", "structure": {"cell": {"a": 9.669, "c": 9.996}, "sites": [["Y", "18f", 0.0464, 0.267, 0.1865], ["Ir", "3a", 0, 0, 0], ["Ir", "3b", 0, 0, 0.5], ["O", "18f", 0.0305, 0.197, 0.8939], ["O", "18f", 0.0366, 0.2094, 0.4017]], "relaxed_in": "r²SCAN", "starting_structure": "a calculated one from the Alexandria database"}, "values": {"host_band_gap_eV": 3.85, "stable_charges": null, "transition_levels": [{"charges": "0/-1", "above_valence_band_eV": null, "below_conduction_band_eV": null}, {"charges": "-1/-2", "above_valence_band_eV": null, "below_conduction_band_eV": null}, {"charges": "-2/-3", "above_valence_band_eV": 1.06, "below_conduction_band_eV": 2.79}]}, "ground_state": {"method": "r²SCAN", "program": "our DFT code", "energy_above_hull_meV_per_atom": 78, "magnetic_order": "none"}, "notes_on_the_results": {"notes": ["Charges from +1 to −3 were calculated, in a supercell of 60 atoms whose images lie 9.7 Å apart. There, at one mean-value k-point, away from Γ, VASP relaxed 24 defect structures with PBEsol, and then, with r²SCAN, the best at each charge that the defect held. A relaxation stops, often at its first step in the second functional, once it is predicted to gain under 4 meV more in the first or 8 meV in the second, and that gain is counted. One that runs out of steps may have up to 50 meV left. The size correction (after Kumagai and Oba) uses a static permittivity of 13.2 to 13.6 by axis. Of two sites it is on the one that is lowest at a charge of −3, by 0.51 eV in PBEsol. Its other charges were started only there, and on another site its levels may differ.", "VASP then ran HSE06 on two of the defect's structures and on the perfect cell, with the atoms held. Those are the states that were stable in r²SCAN or might become so, and the hybrid hasn't tested any other charge. The valence-band top is the perfect cell's highest level, moved by r²SCAN's step from its k-point to the true top, and the gap of 3.9 eV is HSE06's by our DFT code. These values leave out spin–orbit coupling, which narrows the ground state's gap by 0.21 eV.", "As the Fermi level rises through the gap, the defect's charge seems to go from 0 to −1, then −2, then −3. (0/−1) isn't settled: at a charge of 0, a further hole may well be held like the one before it, but this method can't show by how much. (−1/−2) isn't settled: at a charge of −1, a further hole may well be held like the one before it, but this method can't show by how much. (−2/−3) lies 1.06 eV above the valence-band top and 2.79 eV below the conduction-band bottom. It isn't known whether the defect can turn positive.", "Counting from the valence-band top, the study from r²SCAN's energies, in the same gap, has (0/−1) not settled; (−1/−2) not settled; (−2/−3) at 1.51 eV. That study's energy at a charge of −2 isn't plain r²SCAN's, whose self-interaction tends to spread a carrier. The trapped hole's energy is taken from its orbital, as calculated in the same structure without that carrier. Not all of that study's levels are settled.", "At a charge of −3, its 6 nearest O (at first 2.07 Å away) move about 0.15 Å outwards. At a charge of −2, with one unpaired electron and 75% of the atoms' spin on one Ir, its 6 nearest O (at first 2.07 Å away) move about 0.15 Å outwards.", "With self-interaction taken out, the study in r²SCAN traps a hole 1.51 eV from the valence-band top, at a charge of −2. Methods can differ by half an eV or more on such a carrier, even on one structure.", "At a charge of +1 at least one starting structure didn't settle, or rearranged the whole cell, and is left out. At a charge of −1 or above, the vacancy's holes can bond the anions around it in many ways. So further starting structures brought those anions together, or moved one towards the empty site. The most promising new structures, if any, were also relaxed in r²SCAN, and count where it finds them clearly lower. A still lower one isn't ruled out."]}, "run_times": {"this_property": ["Our DFT code, r²SCAN single point (20 atoms, 54 k-points): 11 s on 4 vCPUs (Intel Xeon 6975P-C).", "Our DFT code, HSE06 single point with band energies (20 atoms, 54 k-points, bands at 1 k-point): 72 s on 16 vCPUs (AMD EPYC).", "Our DFT code, r²SCAN single point with band energies (20 atoms, 81 k-points, bands at 4 k-points): 7 s on 4 vCPUs (AMD EPYC).", "Our DFT code, r²SCAN DFPT Γ-point phonons, permittivity and Born charges with their ground state (20 atoms, 54 k-points, further k-points of its own for the field's response): 2.7 min on 4 vCPUs (Intel Xeon 6975P-C).", "pydefect, finite-size charge corrections, 29 runs: 2 to 3 s each on 4 vCPUs (AMD EPYC), summing to 62 s.", "Its runs, timed or not, include those on the perfect crystal, and the semilocal search for the defect's structures."]}}